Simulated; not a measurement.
{"formula": "TmMgGa", "space_group": "P-62m", "property": "Seebeck coefficient against doping and temperature", "of": {"carriers": "electrons"}, "method": {"name": "Boltzmann equation at a constant relaxation time, on HSE06's bands without spin–orbit coupling, as our own script fitted them to its levels and r²SCAN's", "program": "Our DFT code and BoltzTraP2 26.3.1", "known_error": "In our tests on five undoped semimetals at 300 K, it had the wrong sign in two, and missed the measured coefficients by 8 to 79 μV/K, while it gave another, Fe₂VAl, a false gap of about 1 eV. In later tests with our DFT code on ScAs and WSi₂, whose bands overlap by over 1 eV, it had the right signs, and missed their small coefficients by up to 7 μV/K. Our only test on a doped crystal whose bands overlap by over 0.1 eV in r²SCAN was Cu₃SbSe₄, which is really a semiconductor, and there it missed measured coefficients by up to 370 μV/K. Those tests were with spin–orbit coupling."}, "notes": ["Each mass is that of one parabolic band with as many electrons and the same conductivity or Seebeck coefficient. Those are of the electrons alone, and count the undoped crystal's own among them.", "The values without an axis are for grains of all orientations side by side.", "While one sign of carrier conducts, the coefficient depends on how the relaxation time changes with energy, and not on its length. The second set of values has scattering in proportion to the density of states, which in doped crystals missed measurements by more, nearly always falling short, and sometimes had the wrong sign. Among undoped semimetals it had the measured sign in CoSi, NbP, NbAs, TaAs and ScAs, but on r²SCAN's bands not in Fe₂VAl.", "Doping only moves the Fermi level in the static crystal's bands, which is crude at 10²¹ per cm³. Phonon drag and polarons are left out, and whether the crystal can be so doped or so heated isn't calculated.", "The remaining notes are on the crystal's structure and ground state.", "Tm is calculated as trivalent, with its 4f electrons held in the core, so their moment and levels are left out. Its PAW file is pslibrary's, regenerated with an added f projector that was set by agreement with VASP."], "caution": "Some of these results are doubtful; see the notes after them.", "structure": {"cell": {"a": 7.16, "c": 4.376}, "sites": [["Tm", "3f", 0.4279, 0, 0], ["Mg", "3g", 0.7565, 0, 0.5], ["Ga", "1a", 0, 0, 0], ["Ga", "2d", "1/3", "2/3", 0.5]], "relaxed_in": "r²SCAN", "starting_structure": "a measured one from the Crystallography Open Database"}, "values": {"net_doping_per_cm3": [1e+18, 1e+19, 1e+20, 1e+21], "seebeck_coefficient_microvolt_per_K": {"300 K": [-16, -16, -17, -15], "600 K": [-29, -29, -30, -32], "900 K": [-36, -36, -38, -46]}, "seebeck_coefficient_with_scattering_by_density_of_states_microvolt_per_K": {"300 K": [-2, -2, -3, 24], "600 K": [3, 3, 4, 30], "900 K": [3, 4, 6, 30]}, "seebeck_coefficient_by_axis_microvolt_per_K": {"a": {"300 K": [-7, -7, -9, -20], "600 K": [-16, -16, -19, -44], "900 K": [-26, -26, -30, -58]}, "c": {"300 K": [-23, -23, -24, -12], "600 K": [-39, -39, -39, -24], "900 K": [-45, -45, -45, -36]}}, "conductivity_over_relaxation_time_1e18_per_ohm_m_s": {"300 K": [73, 74, 77, 110], "600 K": [75, 75, 78, 110], "900 K": [77, 77, 79, 110]}, "conductivity_over_relaxation_time_by_axis_1e18_per_ohm_m_s": {"a": {"300 K": [49, 49, 51, 68], "600 K": [51, 51, 52, 70], "900 K": [53, 53, 54, 71]}, "c": {"300 K": [120, 120, 130, 200], "600 K": [120, 120, 130, 190], "900 K": [120, 120, 130, 170]}}, "undoped_seebeck_coefficient_microvolt_per_K": {"300 K": -16, "600 K": -29, "900 K": -36}, "undoped_seebeck_coefficient_with_scattering_by_density_of_states_microvolt_per_K": {"300 K": -1, "600 K": 3, "900 K": 3}, "undoped_seebeck_coefficient_by_axis_microvolt_per_K": {"a": {"300 K": -7, "600 K": -16, "900 K": -26}, "c": {"300 K": -23, "600 K": -39, "900 K": -45}}, "undoped_conductivity_over_relaxation_time_1e18_per_ohm_m_s": {"300 K": 73, "600 K": 75, "900 K": 77}, "undoped_conductivity_over_relaxation_time_by_axis_1e18_per_ohm_m_s": {"a": {"300 K": 49, "600 K": 51, "900 K": 53}, "c": {"300 K": 120, "600 K": 120, "900 K": 120}}, "undoped_carriers_of_each_sign_per_cm3": {"300 K": 3.2e+20, "600 K": 3.4e+20, "900 K": 4e+20}, "fermi_level_above_the_conduction_band_bottom_eV": {"300 K": [0.23, 0.23, 0.25, 0.41], "600 K": [0.22, 0.22, 0.24, 0.39], "900 K": [0.21, 0.21, 0.23, 0.37]}, "conductivity_mass_in_electron_masses": {"300 K": [0.2, 0.2, 0.21, 0.33], "600 K": [0.21, 0.21, 0.23, 0.35], "900 K": [0.25, 0.25, 0.26, 0.38]}, "seebeck_mass_in_electron_masses": {"300 K": [0.61, 0.62, 0.66, 0.8], "600 K": [0.64, 0.64, 0.67, 0.89], "900 K": [0.72, 0.72, 0.74, 0.94]}, "highest_power_factor_over_relaxation_time_1e10_W_per_m_K2_s": {"300 K": 2.7, "600 K": 11, "900 K": 22}, "doping_at_that_power_factor_per_cm3": {"300 K": 7e+20, "600 K": 1e+21, "900 K": 1e+21}, "seebeck_coefficient_at_that_power_factor_microvolt_per_K": {"300 K": -16, "600 K": -32, "900 K": -46}, "overlap_of_these_bands_eV": 0.73}, "ground_state": {"method": "r²SCAN", "program": "our DFT code", "energy_above_hull_meV_per_atom": 0, "magnetic_order_without_4f_moments": "none"}, "notes_on_the_results": {"notes": ["The bands are r²SCAN's, corrected by a fit to HSE06's own levels at 77 k-points. Near the edges the fit misses a point that is left out of it by about 10 meV, on average.", "The bands have an overlap of 0.73 eV, against an overlap of 0.70 eV in r²SCAN. A narrow gap or an overlap can change much with the method, and these results with it. The 4f electrons of Tm are held in the core. That leaves out their moments, which would scatter the carriers, and their levels, which may lie in the gap and trap them.", "Within 0.3 eV of their bottom, the conduction bands have minima at A (one valley, shared by 2 bands) and at a point near k = (0.2, 0.2, 0) (6 valleys, 0.02 eV higher). Here k is in the reciprocal axes of the conventional cell. Valleys with a barrier of under 15 meV between them count as one.", "These bands leave out spin–orbit coupling, which our DFT code can't give with the PAW files that we made to hold 4f in the core. It would change the coefficient wherever it splits or moves a band's edge, and may well split the electrons', which several bands share. In VASP's r²SCAN, the bands have an overlap of 0.75 eV with it, and an overlap of 0.71 eV without.", "BoltzTraP2 interpolated the bands from 656 k-points that symmetry leaves distinct, and misses further points in and around the overlap by about 2 meV.", "If the real crystal has a gap, even HSE06 may leave it too narrow or closed, since the structure was relaxed without one, which can move the bonds that set it.", "The undoped crystal's own electrons and holes change the coefficient by 10 μV/K or more up to 10²⁰ per cm³ at 300 K, up to 10²¹ at 600 K and up to 10²¹ at 900 K, and the second set's often at heavier doping and lower temperature too. Those values hang on the overlap, and on giving electrons and holes the same relaxation time.", "The undoped values hang on the overlap, and the coefficient above all on the assumption that electrons and holes have the same relaxation time. At 600 and 900 K the two sets disagree even in its sign, so the bands alone don't settle it.", "The highest power factor is sought among the dopings of 10¹⁷ to 10²¹ per cm³ that give the coefficient the carriers' own sign, and leave the Fermi level within 0.5 eV of the overlap. At 600 and 900 K it is still rising at one of those limits. At 300, 600 and 900 K its coefficient is under 100 μV/K in size, so the carriers' own conduction of heat would leave a poor thermoelectric."]}, "run_times": {"this_property": ["Our DFT code, r²SCAN single point with band energies, 4 runs (9 atoms, 360 k-points): from 34 s (bands at 9 k-points) to 43 s (bands at 39 k-points) on 4 vCPUs (Intel Xeon), summing to 2.5 min.", "Our DFT code, r²SCAN single point with band energies, 5 runs (9 atoms, 360 k-points): from 12 s (bands at 161 k-points) to 20 s (bands at 125 k-points) on 16 vCPUs, summing to 79 s.", "Gaussian-process model of a hybrid's correction to the bands, 4 runs: 2 s each on 4 vCPUs (AMD EPYC), summing to 8 s.", "Our DFT code, HSE06 single point with band energies, 3 runs (9 atoms, 45 k-points, light settings): from 2.5 min (bands at 20 k-points) to 3.4 min (bands at 28 k-points) on 16 vCPUs, summing to 8.8 min.", "BoltzTraP2, band interpolation and Boltzmann transport (9 atoms, 12 bands, 656 irreducible k-points): 24 s on 4 vCPUs (AMD EPYC).", "BoltzTraP2, band interpolation and search for valleys (9 atoms, 12 bands, 656 irreducible k-points): 19 s on 4 vCPUs (AMD EPYC).", "Together these used 2.9 vCPU-hours."]}}